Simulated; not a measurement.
{"formula": "Ba3MgNp2O9", "space_group": "P-3m1", "property": "band gap", "method": {"name": "HSE06, without phonons or spin–orbit coupling", "program": "dft", "known_error": "We have no test on such magnets, and in our tests on four magnetic dioxides of actinides HSE06 missed the measured gap by 0.3 eV on average."}, "notes": ["Whether the gap is direct is judged in the zone of the magnetic cell, which is twice as large as the crystal's primitive cell and folds its bands.", "Spin–orbit coupling, which is left out, splits a partly filled f shell, and may change this gap markedly.", "The remaining notes are on the crystal's structure and ground state.", "A partly filled 5f shell has several states in r²SCAN, and a calculation can end in one that is up to 0.1 eV per atom above the lowest, with another gap and another ranking of the magnetic orders.", "The ground state's moments on neptunium are the spins alone, without the orbital moments that spin–orbit coupling brings. The real moments on neptunium, and their order, may be quite different, or they may vanish.", "r²SCAN puts the filled 5f levels of neptunium too high and the empty ones too low, so the real gap may be much wider than r²SCAN's, as it was by 1.5 to 2 eV in our tests of three dioxides.", "r²SCAN can choose the wrong magnetic order, or give one to a crystal that really has none."], "caution": "The crystal's structure or ground state is in some doubt; see the notes after the results.", "structure": {"cell": {"a": 6.013, "c": 7.404}, "sites": [["Ba", "1a", 0, 0, 0], ["Ba", "2d", "1/3", "2/3", 0.346], ["Mg", "1b", 0, 0, 0.5], ["Np", "2d", "1/3", "2/3", 0.8219], ["O", "3e", 0.5, 0, 0], ["O", "6i", 0.1668, 0.8332, 0.6657]], "relaxed_in": "r²SCAN", "starting_structure": "a calculated one from the Alexandria database"}, "values": {"band_gap_eV": 2.61, "gap_type": "indirect", "least_direct_gap_eV": 2.65, "band_gap_with_spin_orbit_eV": null}, "ground_state": {"method": "r²SCAN", "program": "dft", "energy_above_hull_meV_per_atom": 35, "band_gap_eV": 0.69, "band_gap_with_spin_orbit_eV": 0.5, "magnetic_order": "antiferromagnetic", "kind_of_order_is_decided_in_this_method": false}, "notes_on_the_results": {"notes": ["HSE06 with spin–orbit coupling isn't set up here for magnets. The change that the coupling makes in r²SCAN would leave a gap of 2.42 eV, but what it does to this partly filled shell there needn't hold in HSE06.", "The remaining notes are on the crystal's structure and ground state.", "The magnetic order is undecided, since the lowest states are too close to rank with confidence.", "In its magnetic order, a distortion strains the crystal by up to 0.6% and shifts atoms by up to 0.02 Å, which is averaged out in the structure that is given."]}, "run_times": {"this_property": ["HSE06 single point with band energies, 2 runs (30 atoms, 18 k-points, bands at 6 k-points, spin-polarised): 28 to 40 min each on 16 vCPUs (Intel Xeon).", "PBEsol+U single point, 2 runs (30 atoms, 8 k-points, spin-polarised): 83 s to 1.7 min each on 4 vCPUs (Intel Xeon).", "PBEsol+U search for the lowest filling of the orbitals (30 atoms, 8 k-points, spin-polarised, light settings): 9.2 min on 4 vCPUs (Intel Xeon).", "Together these used 19 vCPU-hours."]}}